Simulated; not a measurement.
{"formula": "Ag2GaCrO4", "space_group": "P-3m1", "property": "refractive index and optical absorption", "method": {"name": "r²SCAN+U by independent particles, moved to HSE06's gap, without excitons, local fields, phonons or spin–orbit coupling", "program": "dft", "known_error": "We have no test on magnets, and in our tests on 54 other crystals with direct gaps over 1.2 eV, it missed the refractive index measured below the gap by 3% on average."}, "notes": ["In a magnet one shift for all transitions is crude, and those within an ion's own shell, which colour many such crystals, are missing. Its magnetic order, with its orbitals, has less symmetry than the given structure, and so adds to any difference between polarisations. Domains, or warmth, would average that part out.", "The onsets share the error of HSE06's gap. In our tests on 44 magnetic insulators of 3d metals, HSE06 missed the measured gap, mostly an edge of absorption, by 0.7 eV on average, and was usually too wide.", "The remaining notes are on the crystal's structure and ground state.", "In our tests on oxides, the gap in r²SCAN with a U missed measured ones by 0.5 eV on average, and was about as often too wide as too narrow.", "r²SCAN+U can choose the wrong magnetic order, or give one to a crystal that really has none."], "caution": "Some of these results are doubtful; see the notes after them.", "values": {"refractive_index_at_long_wavelengths": 2.35, "electronic_permittivity": 5.53, "refractive_index_at_589_nm": 2.48, "refractive_index_at_589_nm_by_polarisation": {"across c": 2.5, "along c": 2.42}, "birefringence_at_long_wavelengths": 0.083, "birefringence_at_589_nm": 0.09, "abbe_number": null, "onset_of_direct_absorption_at_1_per_μm_eV": 3.02, "onset_above_band_gap_eV": 0.59, "onset_of_direct_absorption_at_10_per_μm_eV": 4.0, "direct_absorption_at_589_nm_per_μm": 0, "efficiency_of_an_ideal_solar_cell_0.5_μm_thick_by_direct_absorption_percent": 3.6}, "structure": {"cell": {"a": 2.987, "c": 12.402}, "sites": [["Ag", "2d", "1/3", "2/3", 0.2504], ["Ga", "1a", 0, 0, 0], ["Cr", "1b", 0, 0, 0.5], ["O", "2d", "1/3", "2/3", 0.0808], ["O", "2d", "1/3", "2/3", 0.4194]], "relaxed_in": "r²SCAN+U (U = 1 eV on Cr)", "starting_structure": "a calculated one from the Open Quantum Materials Database"}, "ground_state": {"method": "r²SCAN+U", "program": "dft", "energy_above_hull_meV_per_atom": 0, "magnetic_order": "antiferromagnetic", "kind_of_order_is_decided_in_this_method": false}, "notes_on_the_results": {"notes": ["Every transition is moved up by 0.94 eV, which makes the least direct gap 2.55 eV, as in HSE06. The band gap in HSE06 is 2.43 eV, and without phonons nothing is absorbed between the two.", "The transition across r²SCAN+U's least direct gap is forbidden or nearly so: its Kane energy 2|p|²/m is under 0.01 eV. The first transition at that point whose mean Kane energy is 1 eV or more lies 1.86 eV higher.", "Direct absorption that is under 1 per μm, but can still matter in a thick piece, begins at the least direct gap of 2.55 eV.", "Some polarisation reaches 1 per μm at 2.93 eV, and at 3.60 eV all of them do, a spread of 0.66 eV. By axis, it is first reached at 3.52 eV across c and 2.93 eV along c.", "Up to 10 eV, the mean ε₂, smoothed by 0.1 eV, has peaks of 9.4 at 4.7 eV, 8.7 at 5.5 eV and 3.4 at 8.6 eV.", "The mean index rises by 0.1066 from 656 to 486 nm, for an Abbe number of 13.8, which doesn't count, since the crystal absorbs at or near those wavelengths.", "Sunlight (AM1.5G) offers 7.1 mA/cm² above the band gap of 2.43 eV, of which a film 500 nm thick on a mirror, with no reflection at its front, absorbs 1.9 by direct transitions. With only the radiative loss of a perfect absorber with that gap, a film's efficiency would be 3.6%.", "The order of its spins splits polarisations that the given structure makes alike, so the spread of the onsets is unsure, and the birefringence may owe something to that order."]}, "run_times": {"this_property": ["HSE06 single point with band energies (32 atoms, 24 k-points, bands at 6 k-points, spin-polarised): 95 s on 32 vCPUs (AMD EPYC).", "r²SCAN+U single point with independent-particle optics (32 atoms, 192 k-points, 96-point k-mesh for the optics, 285 bands, k·p interpolation between the k-points, spin-polarised): 4.7 min on 16 vCPUs (AMD EPYC).", "r²SCAN+U single point with independent-particle optics (32 atoms, 192 k-points, 1 k-point for the optics, 64 empty bands, spin-polarised): 70 s on 16 vCPUs (AMD EPYC).", "Together these used 2.4 vCPU-hours."]}}